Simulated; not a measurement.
{"formula": "Na2LiInF6", "space_group": "P2_1/c", "property": "spin–orbit splittings at the band edges", "method": {"name": "r²SCAN with spin–orbit coupling", "program": "dft", "known_error": "In our tests on 11 semiconductors with no atom heavier than tellurium, r²SCAN's split-off energies were typically 5% under the measured ones (in Carrier and Wei, arXiv:cond-mat/0403409), while its gaps are usually too narrow, and its spin splittings have had only one test against measurement (Sakano et al., arXiv:1205.3005)."}, "notes": ["The bands, and so the gap, were made self-consistent with spin–orbit coupling, with no atom moved.", "The crystal has an inversion, which with time reversal keeps every level twofold, so no band's spins are split.", "Coordinates of k are in the reciprocal axes of the conventional cell.", "The remaining notes are on the crystal's structure and ground state.", "The gap of a halide in r²SCAN is typically 25 to 35% too narrow, by our tests."], "values": {"r²SCAN_gap_without_the_coupling_eV": 6.33, "r²SCAN_gap_with_the_coupling_eV": 6.32, "valence_top_at": "zone-boundary point k = (0.5, 0, 0)", "conduction_bottom_at": "Γ", "valence_spin_splitting_meV": 0, "valence_spin_splitting_coefficient_α_eV_Å": 0, "conduction_spin_splitting_meV": 0, "conduction_spin_splitting_coefficient_α_eV_Å": 0}, "structure": {"cell": {"a": 5.409, "b": 5.621, "c": 9.44, "beta": 123.28}, "sites": [["Na", "4e", 0.2204, 0.062, 0.7447], ["Li", "2a", 0, 0, 0], ["In", "2d", 0.5, 0, 0.5], ["F", "4e", 0.1341, 0.2026, 0.4416], ["F", "4e", 0.2352, 0.6994, 0.4344], ["F", "4e", 0.3703, 0.0479, 0.25]], "relaxed_in": "r²SCAN", "starting_structure": "a calculated one from the Alexandria database"}, "ground_state": {"method": "r²SCAN", "program": "dft", "energy_above_hull_meV_per_atom": 14, "magnetic_order": "none"}, "notes_on_the_results": {"notes": ["Without the coupling, neither edge is a threefold level that lies clear of the other bands, so no split-off energy is given."]}, "run_times": {"this_property": ["r²SCAN+SOC single point with band energies (20 atoms, 36 k-points, with a search for the band edges over many further k-points): 15 s on 16 vCPUs (Intel Xeon)."]}}